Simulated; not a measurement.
{"formula": "Li4Ir2GaSi", "space_group": "P-4m2", "property": "plasma frequency and Fermi velocity", "method": {"name": "r²SCAN", "program": "The DFT code and BoltzTraP2 26.3.1", "known_error": "In our tests on 28 metals, its plasma frequencies missed the measured ones by 13% in the median and were mostly too high, most of all in the magnets Fe and FeSn, at 1.7 and 2.6 times the measured."}, "notes": ["BoltzTraP2 interpolated the bands from 468 irreducible k-points. The sums over the Fermi surface are at 300 K, without spin–orbit coupling. The plasma frequency is Drude's, unscreened. All electrons are taken to have one mean free path λ, which isn't calculated. Correlations that make electrons heavier are left out."], "values": {"plasma_frequency_eV": 6.5, "rms_fermi_velocity_1e5_m_per_s": 8.61, "resistivity_times_mean_free_path_1e-16_ohm_m2": 10.3, "lowest_plasma_frequency_eV": 6.23, "highest_plasma_frequency_eV": 6.63, "resistivity_times_mean_free_path_along_best_axis_1e-16_ohm_m2": 9.72, "resistivity_times_mean_free_path_along_worst_axis_1e-16_ohm_m2": 11.6}, "structure": {"cell": {"a": 4.137, "c": 5.888}, "sites": [["Li", "1a", 0, 0, 0], ["Li", "1c", 0.5, 0.5, 0.5], ["Li", "2g", 0, 0.5, 0.2508], ["Ir", "2g", 0, 0.5, 0.7309], ["Ga", "1b", 0.5, 0.5, 0], ["Si", "1d", 0, 0, 0.5]], "relaxed_in": "r²SCAN", "starting_structure": "a calculated one from the Open Quantum Materials Database"}, "ground_state": {"method": "r²SCAN", "program": "dft", "energy_above_hull_meV_per_atom": 26, "magnetic_order": "none"}, "notes_on_the_results": {"notes": ["The plasma frequency is 6.63 eV in the ab plane and 6.23 along c, with a root mean square of 6.50. On their own k-mesh, these sums have 0.27 states per eV and atom at the Fermi level.", "The resistivity times λ is 9.72 × 10⁻¹⁶ Ω m² in the ab plane and 11.6 along c, with a harmonic mean of 10.3."]}, "run_times": {"this_property": ["r²SCAN single point with band energies, 2 runs (8 atoms, 490 k-points): 7 s (bands at 84 k-points) and 8 s (bands at 189 k-points) on 4 vCPUs (AMD EPYC).", "r²SCAN single point with band energies, 3 runs (8 atoms, 490 k-points): from 9 s (bands at 320 k-points) to 11 s (bands at 468 k-points) on 16 vCPUs (Intel Xeon), summing to 31 s.", "BoltzTraP2, band interpolation and Boltzmann transport, 3 runs (8 atoms, 6 bands): from 8 s (189 irreducible k-points) to 9 s (468 irreducible k-points) on 4 vCPUs (AMD EPYC), summing to 26 s.", "Together these used 11 vCPU-minutes."]}}